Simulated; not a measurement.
{"property": "core-level binding energies and their shifts (XPS)", "surface": "hydroxylated monoclinic HfO₂(-111), with 2.3 terminal OH and 2.3 bridging OH per nm²", "species": "SiPh(OMe)3 (trimethoxy(phenyl)silane), adsorbed whole. 2 of its O are each bonded to 1 Hf of the surface; its Si is bonded to 1 O of the surface.", "structure_from": "r²SCAN+rVV10 in our DFT code relaxed it, after a search with a learned potential. It's the lowest structure found in which the adsorbate stays whole, and its reactions, which may lead lower, weren't searched for. In that functional it lies at -2.31 eV from the clean slab and the free adsorbate.", "series": ["Core levels after adsorption of SiPh(OMe)3 on hydroxylated crystalline oxides, changing the oxide", "Core levels after adsorption of SiPh(OMe)3 on the metals, nitrides and oxides that meet in selective deposition, changing the surface"], "slab": "The slab was cut from the bulk crystal, with 3 trilayers, of which the lowest is held. Water was split on it, at places that were sought with the learned potential PET-MAD and ranked in r²SCAN+rVV10. Its back has the same ending, which is held too. Here its cell has 26 H, 81 O, 36 Hf, Si and 9 C in all, on 1.31 nm², which makes 0.76 of the added species per nm². A terminal OH can lean over to bridge two Hf at almost no change of energy, so an adsorbate can move it. On the like face of ZrO₂ every OH is bridging.", "definition": "A binding energy is the energy that takes one electron out of that atom's core shell, with the other electrons relaxed and the nuclei held, as in the main line of an X-ray photoelectron spectrum (XPS). It counts from the clean face's vacuum level, with the substrate's own lines held where they are on the clean face, as spectra are aligned in practice. A measured spectrum counts from the sample's Fermi level, and so lies several eV lower, so it's the distances between the lines here, the substrate's included, that compare with one. A shift is this line less the other, so that a positive one is a higher binding energy. Its initial-state part is the change in the depth of the shell's Kohn–Sham level without a hole, and its final-state part is the rest, which is negative where the hole is better screened. Satellites, multiplets and vibrations are left out.", "method": "Plane-wave PAW DFT in VASP 6.6.1, in r²SCAN, HSE06 and PBEsol, all on that one structure, with a cutoff of 450 eV, real-space projectors, Gaussian smearing of 0.05 eV, the Γ point, and the Coulomb kernel cut off across the vacuum. The PAW files are H, O, Hf_sv_GW, Si_GW and C. Each energy is the difference of two self-consistent total energies, with and without the hole (ΔSCF). The hole is spherical and has no spin, and the rest of the core is frozen. The runs have no spin. The electron leaves the slab. Our own classical correction turns the thin slab, with a hole in every cell, into a thick solid with one hole. It treats the hole as a charge in a layered dielectric (after Komsa and Pasquarello, Phys. Rev. Lett. 110, 095505, 2013), whose permittivity is the slab's own answer to a field in r²SCAN. With a hole the bands' fillings are held, with few or no empty bands, so VASP's warnings of too few bands and of their order are expected. The energy is minimised until a step gains under 3 meV, or for at most 16 steps (twice, if those still gain over 30), in PBEsol from the ground state's orbitals, and then in each other functional from the last one's. That aims at the state which grows out of the ground state, though where the hole pulls an empty level down, electrons can drift into it. Charges are Bader's, from critic2, and count the hole's own. They're only a rough guide to a shift, since a hole makes its atom's basin swell, and the border between two atoms of one element moves easily. So a species' gain of Bader electrons overstates what the hole draws from the slab, most of all where its atom is bonded to the surface. A bond here is a distance within about 0.4 Å of the sum of two covalent radii.", "scale": "The calculation gives only differences, so each functional is made to match one measured line of each element, which no shift depends on: Si 2p3/2 at 107.1 eV in SiH4 gas (our estimate from the 107.3 eV that Ozaki et al., 2016 give for Si 2p, which we take for the doublet's centre); O 1s at 539.9 eV in H2O gas (as given by Ozaki et al., 2016); C 1s at 290.84 eV in CH4 gas (as given by Wang and Chong, 2025); Hf 4f7/2 at 14.2 eV from the Fermi level in hafnium (as given by the X-Ray Data Booklet), with HSE06 made to match r²SCAN on HfCl4 gas instead. ", "known_errors": "Our lab check was on OH, water and small molecules on oxides, half of them on TiO₂. r²SCAN missed 14 measured shifts between two lines of one element in one sample by 0.30 eV on average, or 11% of their mean size (HSE06 by 0.31 eV and PBEsol by 0.29 eV), and by 1.1 at most, and had the right sign in 14 of the 14 of 0.2 eV or more. It missed 4 distances between lines of unlike elements by 0.34 eV on average, or 0.16% (HSE06 by 0.26 eV and PBEsol by 0.53 eV), and by 0.5 at most. That met our own marks. It had no case like this one, with such a species on this sort of substrate, so these values' errors may be larger. A transition metal's own line in a compound is less sure: r²SCAN missed 6 measured shifts of Ti, Cr, Fe and Co between gases by 0.45 eV on average, or 18% (HSE06 by 0.30 eV). The scale of Hf is set in a metallic crystal, and carries over to other materials less well. On such scales r²SCAN's binding energies of gases were off from measurements by -0.1 to +0.1 eV for Sn, -1.2 to -0.3 eV for Ti, -1.1 to -0.3 eV for Cr, +0.3 to +0.4 eV for Fe and +0.2 to +0.9 eV for Co (at most 0.3%), and no other element was tested. A distance between such a line and another element's has that error too, and shifts between like compounds should be surer. On the molecules by which we chose the PAW files, r²SCAN's shifts differed on average from those of all-electron PySCF, whose whole core relaxes, by 0.18 eV for Si (7%; 6 molecules; 0.11 eV in the final-state part alone), 0.03 eV for O (2%; 8 molecules; 0.05 eV in the final-state part alone), 0.05 eV for C (1%; 10 molecules; 0.03 eV in the final-state part alone) and 0.04 eV for Hf (2%; 3 molecules; 0.25 eV in the final-state part alone). In tests on a few insulators and semiconductors, a line moved by 0.03 eV on average and 0.16 at most with the holes twice as far apart, at the same coverage (21 holes, in PBEsol); by 0.03 eV on average and 0.10 at most with a thicker slab (9 holes, in PBEsol); by 0.01 eV on average and 0.08 at most with a finer k-mesh (15 holes, in PBEsol); by 0.03 eV on average and 0.13 at most with a cutoff of 600 eV and exact projectors (9 holes, in r²SCAN). Between our thin slabs of one compound, the distance of the substrate's own lines from each other varies by up to about 0.4 eV (0.7 in SrTiO₃). No shift of a surface species from a free molecule was checked against measurements, and such a one also has the error of the face's vacuum level. The lines are for this coverage, and include the field of the species in the other cells. In three PBEsol tests outside metals, a quarter of the coverage moved a line by 0.14 to 0.37 eV, or 14 to 27% of the species' change to the vacuum level. A line also depends on its structure: bonds 0.02 Å shorter moved one molecule's Hf 4f by 0.22 eV.", "substrate": {"about": "Its own lines are of a hole on one atom near the clean slab's middle, which is only 5 Å under its outermost atoms, moved by their initial-state shifts to the mean of that element's atoms there.", "binding_energy_eV": {"Hf 4f7/2": {"r²SCAN": 21.33, "HSE06": 21.31, "PBEsol": 20.97}, "O 1s": {"r²SCAN": 535.2, "HSE06": 535.2, "PBEsol": 535.35}}, "standard_deviation_of_those_atoms'_levels_in_r²SCAN_eV": {"Hf": 0.05, "O": 0.21}, "electronic_permittivity_in_the_slab's_middle_in_r²SCAN": 4.5, "change_of_the_vacuum_level_from_the_clean_face's_in_r²SCAN_eV": -0.25}, "lines": [{"line": "Si 2p3/2", "atom": "Si1", "which_is": "Si in SiPh(OMe)3, bonded to 3 O and C, and to O of the surface", "atoms_like_it_with_itself": 1, "bond_lengths_ang": {"O": [1.68, 1.73, 1.74], "C": [1.86], "surface O": [1.92]}, "height_over_the_clean_face's_outermost_heavy_atom_ang": 0.9, "binding_energy_eV": {"r²SCAN": 107.19, "HSE06": 107.27, "PBEsol": 107.0}, "shifts": [{"from": "free SiPh(OMe)3's Si bonded to 3 O and C", "eV": {"r²SCAN": 0.07, "HSE06": 0.1, "PBEsol": -0.02}, "initial-state_part_in_r²SCAN_eV": 1.34, "final-state_part_in_r²SCAN_eV": -1.27}], "in_r²SCAN": {"bader_charge_without_and_with_the_hole_e": [3.1, 2.88], "species'_gain_of_bader_electrons_with_the_hole": 0.27, "correction_for_the_hole's_images_already_included_eV": 2.75}}, {"line": "O 1s", "atom": "O2", "which_is": "O in SiPh(OMe)3, bonded to C and Si, and to Hf of the surface", "atoms_like_it_with_itself": 2, "bond_lengths_ang": {"C": [1.44], "Si": [1.73], "surface Hf": [2.22]}, "height_over_the_clean_face's_outermost_heavy_atom_ang": 0.4, "binding_energy_eV": {"r²SCAN": 537.61, "HSE06": 537.6, "PBEsol": 537.67}, "shifts": [{"from": "the substrate's own line", "eV": {"r²SCAN": 2.41, "HSE06": 2.41, "PBEsol": 2.32}, "initial-state_part_in_r²SCAN_eV": 1.44, "final-state_part_in_r²SCAN_eV": 0.97}, {"from": "free SiPh(OMe)3's O bonded to C and Si", "eV": {"r²SCAN": -0.2, "HSE06": -0.19, "PBEsol": -0.25}, "initial-state_part_in_r²SCAN_eV": 1.37, "final-state_part_in_r²SCAN_eV": -1.57}], "in_r²SCAN": {"bader_charge_without_and_with_the_hole_e": [-1.37, -0.8], "species'_gain_of_bader_electrons_with_the_hole": 0.16, "range_of_the_like_atoms'_initial-state_shifts_from_this_one_eV": [0.0, 0.15], "correction_for_the_hole's_images_already_included_eV": 2.67}}, {"line": "C 1s", "atom": "C3", "which_is": "C in SiPh(OMe)3, bonded to 3 H and O", "atoms_like_it_with_itself": 3, "bond_lengths_ang": {"H": [1.09, 1.09, 1.09], "O": [1.44]}, "height_over_the_clean_face's_outermost_heavy_atom_ang": 1.2, "binding_energy_eV": {"r²SCAN": 291.19, "HSE06": 291.24, "PBEsol": 291.09}, "shifts": [{"from": "free SiPh(OMe)3's C bonded to 3 H and O", "eV": {"r²SCAN": -0.94, "HSE06": -0.92, "PBEsol": -0.99}, "initial-state_part_in_r²SCAN_eV": 0.32, "final-state_part_in_r²SCAN_eV": -1.26}], "in_r²SCAN": {"bader_charge_without_and_with_the_hole_e": [0.39, -0.62], "species'_gain_of_bader_electrons_with_the_hole": 0.14, "range_of_the_like_atoms'_initial-state_shifts_from_this_one_eV": [-0.28, 0.29], "correction_for_the_hole's_images_already_included_eV": 2.73}}, {"line": "O 1s", "atom": "O4", "which_is": "O in SiPh(OMe)3, bonded to C and Si", "atoms_like_it_with_itself": 1, "bond_lengths_ang": {"C": [1.41], "Si": [1.68]}, "height_over_the_clean_face's_outermost_heavy_atom_ang": 2.5, "binding_energy_eV": {"r²SCAN": 536.49, "HSE06": 536.47, "PBEsol": 536.6}, "shifts": [{"from": "the substrate's own line", "eV": {"r²SCAN": 1.29, "HSE06": 1.27, "PBEsol": 1.26}, "initial-state_part_in_r²SCAN_eV": -0.2, "final-state_part_in_r²SCAN_eV": 1.49}, {"from": "free SiPh(OMe)3's O bonded to C and Si (the one at 537.74 eV in r²SCAN, 1.42 and 1.63 Å from its heavy neighbours)", "eV": {"r²SCAN": -1.25, "HSE06": -1.26, "PBEsol": -1.24}, "initial-state_part_in_r²SCAN_eV": -0.2, "final-state_part_in_r²SCAN_eV": -1.05}], "in_r²SCAN": {"bader_charge_without_and_with_the_hole_e": [-1.38, -0.78], "species'_gain_of_bader_electrons_with_the_hole": 0.13, "correction_for_the_hole's_images_already_included_eV": 2.91}}, {"line": "C 1s", "atom": "C5", "which_is": "C in SiPh(OMe)3, bonded to 2 C and Si", "atoms_like_it_with_itself": 1, "bond_lengths_ang": {"C": [1.4, 1.4], "Si": [1.86]}, "height_over_the_clean_face's_outermost_heavy_atom_ang": 1.6, "binding_energy_eV": {"r²SCAN": 288.73, "HSE06": 288.82, "PBEsol": 288.89}, "shifts": [{"from": "free SiPh(OMe)3's C bonded to 2 C and Si", "eV": {"r²SCAN": -0.88, "HSE06": -0.87, "PBEsol": -0.89}, "initial-state_part_in_r²SCAN_eV": 0.13, "final-state_part_in_r²SCAN_eV": -1.01}], "in_r²SCAN": {"bader_charge_without_and_with_the_hole_e": [-0.68, -1.47], "species'_gain_of_bader_electrons_with_the_hole": 0.12, "correction_for_the_hole's_images_already_included_eV": 2.84}}, {"line": "C 1s", "atom": "C6", "which_is": "C in SiPh(OMe)3, bonded to H and 2 C", "atoms_like_it_with_itself": 5, "bond_lengths_ang": {"H": [1.08], "C": [1.39, 1.39]}, "height_over_the_clean_face's_outermost_heavy_atom_ang": 2.8, "binding_energy_eV": {"r²SCAN": 289.38, "HSE06": 289.43, "PBEsol": 289.43}, "shifts": [{"from": "free SiPh(OMe)3's C bonded to H and 2 C (the mean of 5 such atoms, at 290.14 eV in r²SCAN, which lie from 290.06 to 290.19)", "eV": {"r²SCAN": -0.76, "HSE06": -0.76, "PBEsol": -0.79}, "initial-state_part_in_r²SCAN_eV": 0.1, "final-state_part_in_r²SCAN_eV": -0.86}], "in_r²SCAN": {"bader_charge_without_and_with_the_hole_e": [-0.09, -1.24], "species'_gain_of_bader_electrons_with_the_hole": 0.1, "range_of_the_like_atoms'_initial-state_shifts_from_this_one_eV": [-0.1, 0.07], "correction_for_the_hole's_images_already_included_eV": 2.93}}, {"line": "Hf 4f7/2", "atom": "Hf7", "which_is": "surface Hf bonded to 6 O, and to O of the species", "atoms_like_it_with_itself": 2, "bond_lengths_ang": {"O": [2.05, 2.05, 2.13, 2.15, 2.16, 2.36], "species O": [2.18]}, "height_over_the_clean_face's_outermost_heavy_atom_ang": -1.6, "binding_energy_eV": {"r²SCAN": 21.46, "HSE06": 21.48, "PBEsol": 21.08}, "shifts": [{"from": "the substrate's own line", "eV": {"r²SCAN": 0.14, "HSE06": 0.17, "PBEsol": 0.11}, "initial-state_part_in_r²SCAN_eV": 0.04, "final-state_part_in_r²SCAN_eV": 0.1}], "in_r²SCAN": {"bader_charge_without_and_with_the_hole_e": [2.67, 2.82], "range_of_the_like_atoms'_initial-state_shifts_from_this_one_eV": [0.0, 0.12], "correction_for_the_hole's_images_already_included_eV": 2.45}}, {"line": "O 1s", "atom": "O8", "which_is": "surface O bonded to 3 Hf, and to Si of the species", "atoms_like_it_with_itself": 1, "bond_lengths_ang": {"Hf": [2.15, 2.25, 2.36], "species Si": [1.92]}, "height_over_the_clean_face's_outermost_heavy_atom_ang": -0.9, "binding_energy_eV": {"r²SCAN": 535.65, "HSE06": 535.65, "PBEsol": 535.79}, "shifts": [{"from": "the substrate's own line", "eV": {"r²SCAN": 0.44, "HSE06": 0.46, "PBEsol": 0.44}, "initial-state_part_in_r²SCAN_eV": 0.31, "final-state_part_in_r²SCAN_eV": 0.13}], "in_r²SCAN": {"bader_charge_without_and_with_the_hole_e": [-1.43, -0.87], "correction_for_the_hole's_images_already_included_eV": 2.51}}], "agreement_of_the_functionals": {"shifts_whose_sign_they_agree_on": 9, "shifts_whose_sign_they_disagree_on": 0, "other_shifts_within_0.1_eV_of_zero_in_one_or_more": 1, "their_mean_span": "0.05 eV, or 6% of the shifts' mean size"}, "clean_face's_top_atoms'_binding_energies_in_r²SCAN_eV": ["O bonded to H and Hf, 0.0 Å deep: 535.96", "Hf bonded to 7 O, 1.9 Å deep: 21.28", "Hf bonded to 7 O, 2.2 Å deep: 21.59", "O bonded to H and 2 Hf, 0.6 Å deep: 536.22", "O bonded to 3 Hf, 1.3 Å deep: 534.75", "O bonded to 3 Hf, 1.2 Å deep: 535.15", "Hf bonded to 6 O, 1.9 Å deep: 21.52", "O bonded to 4 Hf, 2.8 Å deep: 535.51", "O bonded to 3 Hf, 2.0 Å deep: 534.75", "O bonded to 3 Hf, 1.7 Å deep: 535.11", "O bonded to 3 Hf, 3.2 Å deep: 535.19"], "structure": {"about": "In Å, with z along the outward normal. The atoms with lines are numbered, and the rest of the species and the slab's nearest atoms follow.", "cell_ang": [[11.87, 0.0, 0.0], [-4.945, 11.033, 0.0], [0.0, 0.0, 25.0]], "atoms": ["Si1 0.00 0.00 0.00", "O2 0.89 1.39 -0.53", "C3 1.73 2.22 0.30", "O4 0.68 -0.04 1.54", "C5 -1.74 0.12 0.65", "C6 -3.49 1.27 1.88", "Hf7 0.77 -1.91 -2.54", "O8 -0.44 0.01 -1.87", "C -2.61 -0.96 0.48", "C -3.90 -0.93 0.99", "C -4.36 0.20 1.67", "C -2.19 1.22 1.39", "H -2.30 -1.84 -0.07", "H -4.55 -1.79 0.85", "H -5.37 0.23 2.07", "H -3.83 2.14 2.43", "H -1.53 2.06 1.58", "C 0.61 -2.67 0.58", "O 0.38 -1.65 -0.41", "H 1.66 -2.66 0.88", "H -0.03 -2.48 1.44", "H 0.39 -3.62 0.11", "H 1.79 3.20 -0.18", "H 2.72 1.78 0.35", "H 1.29 2.30 1.29", "C 2.00 -0.29 1.96", "H 2.39 0.57 2.51", "H 2.00 -1.15 2.65", "H 2.68 -0.50 1.13", "O 1.75 -2.84 -4.08", "O 1.94 -0.26 -2.86", "O -1.01 -1.76 -3.70", "Hf -2.15 0.04 -3.16", "O -0.19 -3.83 -2.30", "O 2.56 -2.68 -1.61", "Hf 0.90 1.61 -2.75", "H -1.75 -4.10 -0.44", "O 3.76 -0.31 -0.93", "O -2.54 -4.01 -0.96", "H -1.08 3.28 -0.44", "O -3.84 -6.28 -1.59", "O 0.47 3.65 -2.30", "H 4.62 -0.36 -0.50", "H 3.04 -1.93 -1.19", "O -1.14 1.98 -3.55", "H -2.70 1.83 -1.19", "O -3.34 -1.56 -2.67", "O -3.21 1.10 -1.62", "O -1.88 3.37 -0.96", "O 2.91 2.13 -2.68", "H -3.32 -5.53 -1.20", "Hf -2.24 -3.40 -2.90", "Hf 3.50 -3.66 -3.20"]}, "run_times": ["the ground state of a slab in VASP, in PBEsol and then r²SCAN and then HSE06, with its answer to a field (153 atoms): 4,140 s on 16 vCPUs (AMD EPYC).", "a core hole of a slab in VASP, in PBEsol and then r²SCAN and then HSE06, 8 runs (153 atoms): 2,304 to 3,533 s each on 16 vCPUs (AMD EPYC, Intel Xeon)."]}